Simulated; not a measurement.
{"formula": "K2NaFeO3", "space_group": "Cmme", "property": "dielectric response", "method": {"name": "r²SCAN+U (U = 2.5 eV on Fe) finite displacements for the vibrations and the Born charges, by forces and Berry phases, and HSE06 perturbation theory for the electronic permittivity, at 0 K, in its magnetic order", "program": "dft", "known_error": "In our tests of this method on magnetic insulators in which HSE06 gave a value, most of them with a U, the electronic permittivity was typically 5% from the measured one (12 crystals, whose mean errors reached 10%), and the static one typically 7% (15, many measured at room temperature, whose mean errors reached 21%)."}, "notes": ["Perturbation theory here doesn't take r²SCAN with spin, so the electronic permittivity is HSE06's, on the same structure.", "The indices and the reflectance, at normal incidence, hold well below the gap and above the vibrations, and the polarisability is by Clausius and Mossotti's relation. A single permittivity is a mean over directions, and the single index and the reflectance follow from the mean electronic permittivity. The principal indices are listed lowest first, and the birefringence is their spread.", "Tensors have x along a and y in the plane of a and b, and a Born tensor is that of the atom at its site's listed position, with a row for each direction of the field. An element's sites are numbered in the structure's order.", "The listed frequencies are harmonic, at Γ and transverse, with each degenerate set given once. Stability away from Γ wasn't calculated.", "The remaining notes are on the crystal's structure and ground state.", "In our tests on oxides, the gap in r²SCAN with a U missed measured ones by 0.5 eV on average, and was about as often too wide as too narrow.", "r²SCAN+U can choose the wrong magnetic order, or give one to a crystal that really has none."], "caution": "Some of these results are doubtful; see the notes after them.", "structure": {"cell": {"a": 6.209, "b": 10.982, "c": 6.671}, "sites": [["K", "4a", 0.25, 0, 0], ["K", "4g", 0, 0.25, 0.3433], ["Na", "4b", 0.25, 0, 0.5], ["Fe", "4g", 0, 0.25, 0.8342], ["O", "4e", 0.25, 0.25, 0], ["O", "8m", 0, 0.1063, 0.6862]], "relaxed_in": "r²SCAN+U (U = 2.5 eV on Fe)", "starting_structure": "a calculated one from the Materials Project"}, "values": {"static_permittivity": null, "electronic_permittivity": 3.0, "ionic_permittivity": null, "refractive_index": 1.73, "principal_refractive_indices": [1.712, 1.726, 1.76], "birefringence": 0.048, "reflectance_below_the_gap": 0.072, "electronic_polarisability_Å3_per_formula_unit": 10.9, "static_permittivity_tensor": null, "electronic_permittivity_tensor": [[3.1, 0, 0], [0, 2.98, 0], [0, 0, 2.93]], "born_charges_e": [{"site": "K1", "mean": 1.09, "tensor": [[1.0, 0, 0], [0, 1.35, 0], [0, 0, 0.91]]}, {"site": "K2", "mean": 1.16, "tensor": [[1.15, 0, 0], [0, 0.93, 0], [0, 0, 1.4]]}, {"site": "Na", "mean": 1.06, "tensor": [[0.96, 0, 0], [0, 1.09, 0], [0, 0, 1.13]]}, {"site": "Fe", "mean": 2.4, "tensor": [[2.61, 0, 0], [0, 2.4, 0], [0, 0, 2.2]]}, {"site": "O1", "mean": -1.93, "tensor": [[-2.88, 0, -1.2], [0, -1.17, 0], [-0.81, 0, -1.73]]}, {"site": "O2", "mean": -1.89, "tensor": [[-1.42, 0, 0], [0, -2.3, -0.49], [0, -0.62, -1.95]]}], "infrared_active_frequencies_cm-1": [22, 92, 96, 127, 155, 165, 177, 194, 221, 230, 242, 265, 310, 314, 319, 579, 591, 617, 727], "permittivity_that_each_adds": null, "other_optical_frequencies_cm-1": [30, 80, 84, 139, 147, 157, 185, 190, 196, 207, 229, 248, 255, 263, 292, 310, 326, 349, 611, 662], "highest_polar_longitudinal_frequency_cm-1": 734}, "ground_state": {"method": "r²SCAN+U", "program": "dft", "energy_above_hull_meV_per_atom": 0, "magnetic_order": "antiferromagnetic"}, "notes_on_the_results": {"notes": ["The static permittivity is too unsure to count as a result. A polar vibration, at 22 cm⁻¹, is too near zero to tell whether the crystal would distort, since for such a vibration a real frequency under 27 cm⁻¹ can't be told from an imaginary one. As calculated, the static permittivity would be 35.1 along a, 8.75 along b and 7.36 along c, with a mean of 17.1. The polar vibrations' mean frequency, weighted by what each adds and taken over inverse squares, is only roughly 27 cm⁻¹.", "The lowest optical vibration's kinetic energy is 50% K, 39% O and 10% Na, and the highest one's 98% O.", "The structure's symmetry forbids piezoelectricity.", "For comparison, the crystal was relaxed again and calculated wholly in PBEsol, with a U of 3.5 eV on Fe. Its volume there is 0.8% smaller. Its gap on the k-mesh is then 2.45 eV. That gives a mean electronic permittivity of 3.56 and no firm static one, with the lowest vibration at 22 cm⁻¹. That relaxation, and any run in PBEsol with phonons or Berry phases, count in this record's times, but not in its values."]}, "run_times": {"this_property": ["r²SCAN+U finite-difference Γ-point phonons with their ground state (28 atoms, 24 k-points, spin-polarised): 3.6 min on 16 vCPUs (AMD EPYC).", "r²SCAN+U single point with Berry-phase polarisation, 17 runs (28 atoms, 4×4×4 k-mesh, spin-polarised): 14 to 54 s each on 16 vCPUs, summing to 10 min.", "HSE06 single point (28 atoms, 16 k-points, spin-polarised): 35 s on 16 vCPUs (AMD EPYC).", "HSE06 DFPT permittivity and Born charges with their ground state (28 atoms, 16 k-points, further k-points of its own for the field's response, spin-polarised): 6.3 min on 32 vCPUs (AMD EPYC).", "PBEsol+U single point (28 atoms, 24 k-points, spin-polarised): 17 s on 4 vCPUs (AMD EPYC).", "PBEsol+U single point (28 atoms, 96 k-points, spin-polarised): 14 s on 16 vCPUs (AMD EPYC).", "PBEsol+U relaxation (28 atoms, 24 k-points, spin-polarised, 6 steps): 14 s on 16 vCPUs (AMD EPYC).", "PBEsol+U single point with band energies, 2 runs (28 atoms, 96 k-points, spin-polarised): 18 s (bands at 11 k-points) and 29 s (bands at 46 k-points) on 16 vCPUs (AMD EPYC).", "PBEsol+U DFPT Γ-point phonons, permittivity and Born charges with their ground state (28 atoms, 45 k-points, further k-points of its own for the field's response, spin-polarised): 3.2 min on 16 vCPUs (AMD EPYC).", "Together these used 8.4 vCPU-hours."]}}